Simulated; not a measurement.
{"formula": "Cs2ZrF6", "space_group": "P-3m1", "property": "Bader charges", "method": {"name": "r²SCAN, with Bader's analysis of the density", "program": "our DFT code", "known_error": "In our tests on over 100 crystals, our DFT code's and VASP's mean charges of an element differed by 0.01 e in the median, and by about 0.3 e at most, in perchlorates, where our DFT code's match a calculation with all the electrons."}, "notes": ["A Bader charge is not an oxidation state: in a salt it's usually smaller, and in an alloy it also counts how the atoms share the space.", "Our own script averages the atoms' charges, and gives any maximum of the density on a bond between two like atoms of a non-metal or metalloid to those atoms.", "The remaining notes are on the crystal's structure and ground state.", "The gap of a halide in r²SCAN is typically 25 to 35% too narrow, by our tests."], "caution": "The crystal's structure or ground state is in some doubt; see the notes after the results.", "values": {"mean_charges_e": {"Cs": 0.94, "Zr": 2.85, "F": -0.79}, "mean_basin_volumes_Å3": {"Cs": 33.9, "Zr": 9.8, "F": 16.5}}, "structure": {"cell": {"a": 6.4, "c": 4.977}, "sites": [["Cs", "2d", "1/3", "2/3", 0.3023], ["Zr", "1a", 0, 0, 0], ["F", "6i", 0.1521, 0.8479, 0.7771]], "relaxed_in": "r²SCAN", "starting_structure": "a measured one from the Crystallography Open Database"}, "ground_state": {"method": "r²SCAN", "program": "our DFT code", "energy_above_hull_meV_per_atom": 0, "magnetic_order": "none"}, "notes_on_the_results": {"notes": ["The remaining notes are on the crystal's structure and ground state.", "Learned potentials relaxed some other structures of this formula and put them higher, and DFT didn't calculate them, so one may still be lower."]}, "run_times": {"this_property": ["Our DFT code, r²SCAN single point with Bader charges (9 atoms, 243 k-points): 9 s on 4 vCPUs (AMD EPYC)."]}}